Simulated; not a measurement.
{"formula": "InBrF", "space_group": "C2/m", "property": "spin–orbit splittings at the band edges", "method": {"name": "r²SCAN with spin–orbit coupling", "program": "dft", "known_error": "In our tests on 11 semiconductors with no atom heavier than tellurium, r²SCAN's split-off energies were typically 5% under the measured ones (in Carrier and Wei, arXiv:cond-mat/0403409), while its gaps are usually too narrow, and its spin splittings have had only one test against measurement (Sakano et al., arXiv:1205.3005)."}, "notes": ["The bands, and so the gap, were made self-consistent with spin–orbit coupling, with no atom moved.", "The crystal has an inversion, which with time reversal keeps every level twofold, so no band's spins are split.", "Coordinates of k are in the reciprocal axes of the conventional cell.", "The remaining notes are on the crystal's structure and ground state.", "The gap of a halide in r²SCAN+rVV10 is typically 25 to 35% too narrow, by our tests."], "structure": {"cell": {"a": 10.328, "b": 3.818, "c": 9.088, "beta": 121.88}, "sites": [["In", "4i", 0.156, 0, 0.0921], ["Br", "4i", 0.2173, 0, 0.6633], ["F", "4i", 0.3508, 0, 0.0715]], "relaxed_in": "r²SCAN+rVV10", "starting_structure": "a calculated one from the Alexandria database"}, "values": {"r²SCAN_gap_without_the_coupling_eV": 2.71, "r²SCAN_gap_with_the_coupling_eV": 2.7, "valence_top_at": "zone-boundary point k = (1, 0, −0.5)", "conduction_bottom_at": "zone-boundary point k = (1, 0, 0)", "valence_spin_splitting_meV": 0, "valence_spin_splitting_coefficient_α_eV_Å": 0, "conduction_spin_splitting_meV": 0, "conduction_spin_splitting_coefficient_α_eV_Å": 0}, "ground_state": {"method": "r²SCAN+rVV10", "program": "dft", "energy_above_hull_meV_per_atom": 9, "magnetic_order": "none"}, "notes_on_the_results": {"notes": ["Without the coupling, neither edge is a threefold level that lies clear of the other bands, so no split-off energy is given."]}, "run_times": {"this_property": ["r²SCAN single point, 2 runs (6 atoms): 6 s (72 k-points) and 9 s (240 k-points) on 4 vCPUs (AMD EPYC).", "r²SCAN single point with band energies, 2 runs (6 atoms, 72 k-points): 6 s (bands at 10 k-points) and 11 s (bands at 112 k-points) on 4 vCPUs.", "r²SCAN+SOC single point with band energies (6 atoms, 72 k-points, with a search for the band edges over many further k-points): 8 s on 16 vCPUs (AMD EPYC).", "Together these used 4.3 vCPU-minutes."]}}